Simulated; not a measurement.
{"formula": "ZrOS", "space_group": "P4/nmm", "property": "surface energy and band edges", "of": {"face": "(0 0 1)", "termination": "S, with Zr at 1.12 Å beneath it as cut"}, "method": {"name": "r²SCAN on a slab, with HSE06 for the band edges that are marked so", "program": "dft", "known_error": "In our tests on ten faces, ionisation energies were on average 0.4 eV off in HSE06 and 0.8 in r²SCAN, and up to 1.1 and 1.7 too low (MgO), and seven faces' affinities 0.3 and 0.4 eV off on average, and up to 0.9 and 1.2; the surface energy is untested."}, "notes": ["The cut breaks 15.4 Zr–S (2.76 Å) bonds per nm², for the two new faces together.", "The slab is bare and stoichiometric. A learned potential (PET-OMat) chose its cut and starting positions, from which r²SCAN relaxed it, with its middle held. A reconstruction may have been missed.", "The remaining notes are on the crystal's structure and ground state.", "A real form can lie above another if it is made at high pressure or temperature. DFT can also misrank two forms, as r²SCAN puts rutile above anatase, and hcp Co above bcc.", "The gap in r²SCAN is typically 20 to 30% too narrow, by our tests."], "caution": "The crystal's structure or ground state is in some doubt; see the notes after the results.", "structure": {"origin_choice": 2, "cell": {"a": 3.601, "c": 6.377}, "sites": [["Zr", "2c", 0.25, 0.25, 0.1958], ["O", "2a", 0.75, 0.25, 0], ["S", "2c", 0.25, 0.25, 0.6288]], "relaxed_in": "r²SCAN", "starting_structure": "a calculated one from the Materials Project", "slab": {"atoms": 18, "thickness_A": 19.1, "surface_cell": {"a": 3.6, "b": 3.6, "gamma": 90.0}}}, "values": {"surface_energy_J_per_m2": 0.47, "ionisation_energy_eV": 6.83, "electron_affinity_eV": 5.64, "ionisation_energy_hse06_eV": 7.19, "electron_affinity_hse06_eV": 5.53, "gap_at_face_eV": 1.19, "tensile_surface_stress_averaged_over_directions_N_per_m": 5.1, "outer_atoms_move_out_from_slab_middle_A": {"S": 0.11}}, "ground_state": {"method": "r²SCAN", "program": "dft", "energy_above_hull_meV_per_atom": 29, "magnetic_order": "none"}, "notes_on_the_results": {"notes": ["The remaining notes are on the crystal's structure and ground state.", "The crystal lies 29 meV per atom above another structure of this formula, a measured one (COD 9009070) in space group P2_13."]}, "run_times": {"this_property": ["The learned potential PET-OMat, first guess at the structure, which DFT may not use (6 atoms): 11 s on 4 vCPUs (AMD EPYC).", "The learned potential PET-OMat, screening and relaxations of candidate slabs, 3 runs (at most 128 atoms): from 43 s (1 face) to 1.7 min (12 faces) on 16 vCPUs (AMD EPYC), summing to 3.8 min.", "r²SCAN relaxation in a fixed cell (12 atoms, 25 k-points, cell with vacuum, 4 steps): 21 s on 4 vCPUs (AMD EPYC 7571).", "r²SCAN single point, 2 runs: 5 s (12 atoms, 36 k-points, cell with vacuum) and 5 s (6 atoms, 144 k-points) on 4 vCPUs (Intel Xeon 6975P-C).", "r²SCAN relaxation in a fixed cell (18 atoms, 25 k-points, cell with vacuum, 2 steps): 11 s on 4 vCPUs (AMD EPYC).", "r²SCAN relaxation in a fixed cell, 4 runs (15 k-points, cell with vacuum): from 10 s (24 atoms, 5 steps) to 16 s (42 atoms, 5 steps) on 16 vCPUs (AMD EPYC), summing to 55 s.", "r²SCAN single point, 8 runs: from 5 s (12 atoms, 16 k-points, cell with vacuum) to 27 s (30 atoms, 18 k-points, cell with vacuum) on 4 vCPUs (AMD EPYC), summing to 1.7 min.", "r²SCAN single point, 2 runs (cell with vacuum): 13 s (42 atoms, 18 k-points) and 20 s (36 atoms, 24 k-points) on 16 vCPUs (AMD EPYC).", "r²SCAN single point with band energies, 3 runs: from 5 s (6 atoms, 216 k-points, bands at 1 k-point) to 21 s (18 atoms, 36 k-points, bands at 23 k-points, cell with vacuum) on 4 vCPUs (AMD EPYC), summing to 31 s.", "r²SCAN single point with band energies, 2 runs (bands at 26 k-points, cell with vacuum): 23 s (42 atoms, 18 k-points) and 24 s (36 atoms, 24 k-points) on 16 vCPUs (AMD EPYC).", "HSE06 single point (6 atoms, 216 k-points): 10 s on 16 vCPUs (AMD EPYC).", "HSE06 single point, 3 runs (cell with vacuum): from 9 s (12 atoms, 16 k-points) to 38 s (30 atoms, 8 k-points) on 16 vCPUs (AMD EPYC), summing to 69 s.", "Together these used 2.2 vCPU-hours.", "These runs were for 3 cuts of its faces together."]}}